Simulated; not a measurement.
{"formula": "C8H4CaO4", "space_group": "P2_1/c", "property": "spin–orbit splittings at the band edges", "method": {"name": "r²SCAN with spin–orbit coupling", "program": "dft", "known_error": "In our tests on 11 semiconductors with no atom heavier than tellurium, r²SCAN's split-off energies were typically 5% under the measured ones (in Carrier and Wei, arXiv:cond-mat/0403409), while its gaps are usually too narrow, and its spin splittings have had only one test against measurement (Sakano et al., arXiv:1205.3005)."}, "notes": ["The bands, and so the gap, were made self-consistent with spin–orbit coupling, with no atom moved.", "The crystal has an inversion, which with time reversal keeps every level twofold, so no band's spins are split.", "Coordinates of k are in the reciprocal axes of the conventional cell.", "The remaining notes are on the crystal's structure and ground state.", "The gap in r²SCAN+rVV10 is typically 20 to 30% too narrow, by our tests."], "structure": {"cell": {"a": 13.388, "b": 6.575, "c": 9.538, "beta": 109.14}, "sites": [["Ca", "4e", 0.0153, 0.0373, 0.3177], ["H", "4e", 0.2807, 0.7137, 0.9921], ["H", "4e", 0.3588, 0.106, 0.7229], ["H", "4e", 0.4624, 0.6457, 0.5583], ["H", "4e", 0.5011, 0.1969, 0.1743], ["C", "4e", 0.1133, 0.6308, 0.5368], ["C", "4e", 0.1579, 0.2067, 0.6675], ["C", "4e", 0.2199, 0.532, 0.5785], ["C", "4e", 0.2419, 0.1606, 0.1435], ["C", "4e", 0.2996, 0.6392, 0.5457], ["C", "4e", 0.343, 0.2424, 0.1757], ["C", "4e", 0.4007, 0.5592, 0.5815], ["C", "4e", 0.4225, 0.1321, 0.1468], ["O", "4e", 0.0647, 0.6384, 0.6296], ["O", "4e", 0.0801, 0.7094, 0.409], ["O", "4e", 0.116, 0.0745, 0.57], ["O", "4e", 0.1332, 0.2244, 0.7834]], "relaxed_in": "r²SCAN+rVV10", "starting_structure": "a measured one from the Crystallography Open Database"}, "values": {"r²SCAN_gap_without_the_coupling_eV": 4.23, "r²SCAN_gap_with_the_coupling_eV": 4.23, "valence_top_at": "near k = (0.5, 0.42, 0)", "conduction_bottom_at": "near k = (0, 0.25, 0)", "valence_spin_splitting_meV": 0, "valence_spin_splitting_coefficient_α_eV_Å": 0, "conduction_spin_splitting_meV": 0, "conduction_spin_splitting_coefficient_α_eV_Å": 0}, "ground_state": {"method": "r²SCAN+rVV10", "program": "dft", "energy_above_hull_meV_per_atom": 173, "magnetic_order": "none"}, "notes_on_the_results": {"notes": ["Without the coupling, neither edge is a threefold level that lies clear of the other bands, so no split-off energy is given."]}, "run_times": {"this_property": ["r²SCAN single point, 2 runs (68 atoms): 8 s (12 k-points) and 20 s (50 k-points) on 16 vCPUs (AMD EPYC).", "r²SCAN single point with band energies, 3 runs (68 atoms, 12 k-points): from 20 s (bands at 24 k-points) to 36 s (bands at 46 k-points) on 16 vCPUs (AMD EPYC), summing to 77 s.", "r²SCAN+SOC single point with band energies (68 atoms, 12 k-points, with a search for the band edges over many further k-points): 34 s on 16 vCPUs (AMD EPYC).", "Together these used 37 vCPU-minutes."]}}